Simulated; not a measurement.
{"formula": "TiVW6", "space_group": "P4/mmm", "property": "Bader charges", "method": {"name": "r²SCAN, with Bader's analysis of the density", "program": "our DFT code", "known_error": "In our tests on over 100 crystals, our DFT code's and VASP's mean charges of an element differed by 0.01 e in the median, and by about 0.3 e at most, in perchlorates, where our DFT code's match a calculation with all the electrons."}, "notes": ["Sites are numbered by element in the order of the structure's list, and are given only where an element's atoms differ by 0.05 e or more.", "A Bader charge is not an oxidation state: in a salt it's usually smaller, and in an alloy it also counts how the atoms share the space.", "Our own script averages the atoms' charges, and gives any maximum of the density on a bond between two like atoms of a non-metal or metalloid to those atoms.", "Electrons between the atoms, as in an electride, count as an atom's unless the density has a maximum there.", "The values leave out spin–orbit coupling."], "structure": {"cell": {"a": 4.437, "c": 6.292}, "sites": [["Ti", "1a", 0, 0, 0], ["V", "1d", 0.5, 0.5, 0.5], ["W", "1b", 0, 0, 0.5], ["W", "1c", 0.5, 0.5, 0], ["W", "4i", 0, 0.5, 0.2536]], "relaxed_in": "r²SCAN", "starting_structure": "a calculated one from the Open Quantum Materials Database"}, "values": {"mean_charges_e": {"Ti": 1.24, "V": 0.85, "W": -0.35}, "charges_of_unlike_sites_e": {"W1": -0.24, "W2": -0.32, "W3": -0.38}, "mean_basin_volumes_Å3": {"Ti": 9.3, "V": 10.1, "W": 17.4}}, "ground_state": {"method": "r²SCAN", "program": "our DFT code", "energy_above_hull_meV_per_atom": 19, "magnetic_order": "none"}, "run_times": {"this_property": ["Our DFT code, r²SCAN single point with Bader charges (8 atoms, 720 k-points): 50 s on 4 vCPUs (AMD EPYC)."]}}